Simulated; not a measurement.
{"formula": "BaRu1.5Cr0.5As2", "space_group": "I4/mmm", "property": "random alloy", "of": {"alloy": "Ba(Ru1-xCrx)2As2", "x": 0.25}, "method": {"name": "r²SCAN on a special quasirandom cell of 50 atoms, at 0 K and without the entropy of mixing", "program": "The DFT code, and icet 4.0 for the arrangement", "known_error": "We have no test on such alloys, and in our tests on eight alloys of two metals, the mixing energy missed the measured or fitted one by 17 meV per atom on average, and by 48 in Cu–Au."}, "notes": ["In our tests on metals, r²SCAN made strong magnets' moments 14% too large on average, and gave moments to many that have no magnetic order, which can also shift a mixing energy.", "Without a U, r²SCAN's gap in a compound with moments on an open d shell can be several times too narrow, or missing.", "Spin–orbit coupling is left out, though it is strong on Ru, and can change or remove the moments, and with them the order and any gap.", "The distances are means over each shared site's 4 nearest atoms.", "r²SCAN puts the magnetic metals Cr, Fe and Co too low in energy beside many of their compounds, so one that has been made can seem unstable, most of all where that element is among its competing phases. In our tests, the formation energies of CoSb, Co₂P, Zr₂Co, HfCo₂, FeGe, FeSi and Cr₃Si lay about 0.1 to 0.2 eV per atom above measured ones, but those of Pt's alloys with Cr or Fe (CrPt₃, FePt, FePt₃ and Fe₃Pt) lay about as far below."], "values": {"mixing_energy_meV_per_atom": 32.5, "interaction_parameter_eV_per_shared_site": 0.433, "formation_energy_eV_per_atom": -0.763, "net_spin_moment_μB_per_atom": null, "mean_sizes_of_spin_moments_in_atomic_spheres_μB": {"Cr": 3.05, "Ru": 0.08}, "density_g_per_cm3": 7.08, "volume_Å3_per_atom": 21.79, "volume_above_vegards_law_percent": 0.1, "mean_nearest_neighbour_distances_Å": {"Ru–As": 2.43, "Cr–As": 2.5}}, "structure": {"cell": {"a": 4.131, "c": 12.772}, "sites": [["Ba", "2a", 0, 0, 0], [{"Ru": 0.75, "Cr": 0.25}, "4d", 0, 0.5, 0.25], ["As", "4e", 0, 0, 0.3521]], "relaxed_in": "r²SCAN", "starting_structure": "one between the relaxed BaRu2As2 and BaCr2As2, both begun in the structure of BaRu2As2, which is a calculated one from the Materials Project"}, "ground_state": {"method": "r²SCAN", "program": "dft", "energy_above_hull_meV_per_atom": 32}, "notes_on_the_results": {"notes": ["The mixing energy takes the end members on the cell's own k-points, and would be 32.3 meV per atom with them on their usual meshes. In our tests on small cells of metals, the k-points left errors of up to 4 meV per atom in the mixing energy.", "The cell's spins were started in the antiferromagnetic order that was found for BaCr2As2. No other start was tried, so a lower state may exist, and a real alloy's spins may be disordered. The mixing energy is taken from each end member's own lowest state, which for BaRu2As2 has no moments.", "The cell's net moment of 0.17 μB per atom doesn't count as a value, since it depends on how this one arrangement shares the atoms between the two directions of spin.", "The structure is the supercell's average, in BaRu2As2's symmetry, and the atoms lie up to 0.15 Å from its sites. A learned potential took the relaxation's first steps, and DFT finished it.", "The formation energy is relative to bcc Ba, antiferromagnetic bcc Cr, hcp Ru and black As (not its usual form)."]}, "run_times": {"this_property": ["r²SCAN single point, 5 runs (5 atoms): from 6 s (288 k-points, light settings) to 17 s (800 k-points) on 4 vCPUs (AMD EPYC), summing to 55 s.", "r²SCAN relaxation (5 atoms, 400 k-points, 5 steps): 15 s on 4 vCPUs (AMD EPYC).", "r²SCAN single point with band energies (5 atoms, 400 k-points, bands at 184 k-points): 28 s on 4 vCPUs (AMD EPYC).", "The learned potential PET-OMat, first guess at the structure, which DFT may not use (5 atoms): 6 s on 4 vCPUs (AMD EPYC).", "r²SCAN single point, 11 runs: from 8 s (5 atoms, 100 k-points, spin-polarised) to 40 s (5 atoms, 960 k-points) on 4 vCPUs (AMD EPYC), summing to 2.8 min.", "r²SCAN single point, 5 runs (spin-polarised): from 7 s (10 atoms, 144 k-points, light settings) to 6.6 min (50 atoms, 96 k-points) on 16 vCPUs (AMD EPYC), summing to 7.8 min.", "r²SCAN relaxation, 6 runs (spin-polarised): from 10 s (10 atoms, 160 k-points, 3 steps) to 6.4 min (50 atoms, 48 k-points, 6 steps) on 16 vCPUs (AMD EPYC), summing to 7.6 min.", "r²SCAN single point with band energies (10 atoms, 392 k-points, bands at 121 k-points, spin-polarised): 21 s on 16 vCPUs (AMD EPYC).", "The learned potential PET-OMat, relaxations of the shaken end members, with the choice of their supercell (50 atoms): 23 s on 4 vCPUs (AMD EPYC).", "icet and the learned potential PET-OMat, search for a special quasirandom structure, and its relaxation to start DFT from (50 atoms): 24 s on 4 vCPUs (AMD EPYC).", "Together these used 4.5 vCPU-hours.", "Its runs, timed or not, include those on its pure end members."]}}